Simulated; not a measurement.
{"title": "A matched pair for the selective deposition of Mo: MoCp₂H₂, with SiMe₂(NMe₂)₂ as the inhibitor, on Mo(110) and on SiO₂", "precursor": "MoCp₂H₂ [bis(cyclopentadienyl)dihydridomolybdenum]", "inhibitor": "SiMe₂(NMe₂)₂ [bis(dimethylamino)dimethylsilane]", "co-reactant": "H₂ [hydrogen]", "series": ["Selective deposition: each precursor, after SiMe₂(NMe₂)₂ [bis(dimethylamino)dimethylsilane], on two surfaces. The first is bare Mo(110), and the second is amorphous SiO₂ with 4.1 OH per nm²", "Selective deposition: MoCp₂H₂ [bis(cyclopentadienyl)dihydridomolybdenum], after each inhibitor, on two surfaces. The first is bare Mo(110), and the second is amorphous SiO₂ with 4.1 OH per nm²"], "method": "Plane-wave PAW DFT, on periodic slabs. Learned potentials quenched any glass and proposed the poses and paths, and r²SCAN+rVV10 refined the lowest, so it gives the structures, bond lengths and charges. The other functionals' energies are single points on those structures, with hybrids only where the slab has a gap. A lower pose or path may exist, and only a few sorts of first reaction were searched. On a layer those were up to three sorts at what is left of the surface, and one attack on the inhibitor.", "known_errors": "Such calculations failed our test of whether they predict a measured selectivity. A kinetic rule, which we fixed beforehand, turned their energies into a call of growth on one surface, on the other, or with no selectivity. It was right for 22 of 50 published cases (44%), where always saying “no selectivity” is right for 25. Of the 25 selective cases it got 6 and had 3 backwards, and it called 9 of the other 25 selective. Where all the functionals agreed it was right for 19 of 38. On 24 further cases it got 11, as does that same guess. This tests the slabs, the energies and that rule together, and says nothing of any one energy's accuracy. The simpler comparisons of rates that are given here weren't tested themselves, and neither they nor the methods' agreement should be read as a forecast of whether or where a film grows. Each surface is one small, ideal patch, which is taken to stay as it is. A rate is that of the most reactive site that was found, however scarce, so a face with few such sites can seem as reactive as one with many. Steps, grain boundaries, dirt, later reactions, the precursor's decomposition in the gas and the growth of nuclei are left out, so a ratio of first steps' rates isn't a film's selectivity. This method's transition states missed our check against measurements: r²SCAN+rVV10 put 18 of 19, mostly of small molecules on silicon and metals, lower against the gas than experiments do, and was off by 0.38 eV on average (76% of their mean size, or 3.7 decades in a rate at 250 °C), and rev-vdW-DF2 by 0.30 eV (59%). A second check judged r²SCAN+rVV10's mean errors by pass marks that we fixed beforehand. Its measurements are mostly of small molecules, and its desorptions mostly of weakly bound ones, near 200 K. The 55 free-energy barriers to desorption from metals were 22% off, mostly too high, which passes, but is no better than guessing one value for all (rev-vdW-DF2 was 30% off, mostly too low, and misses). Without Au and Ag r²SCAN+rVV10's error is 32%, which would miss. The 31 on bare oxides and graphite were 18% off, which passes (rev-vdW-DF2 was 29% off, and misses). The 20 prefactors of desorption were 1.5 decades off, mostly too high, which only just passes, but is no better than guessing one value for all. The 16 free-energy barriers to a first reaction on metals were 26% off, mostly too low, which misses (rev-vdW-DF2 was 26% off, mostly too low, and misses). The 14 free-energy barriers to a layer's decomposition on metals were 51% off, mostly too high, which misses, and is no better than guessing one value for all (rev-vdW-DF2 was 50% off, and misses). The worst was four times too high, in a perfect layer that left its fragments no free site, and 3 more layers gave no value. The 10 chances that a precursor reacts at a collision were 4.2 decades off, too high in 8, which misses, and is no better than guessing one value for all (rev-vdW-DF2 was 4.0 decades off, too high in 8, and misses). About half of those references are our estimates from the dose that saturates a face, whereas the calculation is for its best site. The 12 chances that H₂ or CH₄ reacts at a collision with a metal were 1.6 decades off, too high in 12, which passes (rev-vdW-DF2 was 1.0 decades off, too high in 10, and passes). The 43 full layers' densities were 27% off, which misses. On metals the outcome was right for 42 of 43 molecules that react on heating, and 18 of 27 that leave whole, which misses. Another 5 of its slowest cases hadn't ended. No rate was checked for a precursor of Mo, Ru or Hf, on a native oxide, or for any precursor on a layer. The SiO₂ slab isn't in its lowest form. The values here count from the slab as it was prepared, unless they say otherwise.", "definitions": "Energies are electronic ones, in eV, with no zero-point term. A binding energy, a top and a reaction energy count from the surface and the molecule apart, and are negative where they lie lower. A reaction's top is its highest saddle, or what stands in for one, and its products may lie higher still. Its barrier is that top above the whole molecule's bound state, as it's given. No barrier was searched between that state and the gas or a path's start, so the desorption barrier is taken as the binding's size. A reaction's values are those of the site where its path was followed, and its product may lie lower at another. A table of the fastest reaction's rates takes each method's own fastest at each temperature. But on a layer each reaction's way in from the gas was followed too, and gives the top where it's the harder step. A layer's loss counts from the intact layer, with any co-reactant apart. It's that of one of the better-held molecules, so a weaker one may go sooner, and the last ones later. A method that has no value for it is given r²SCAN+rVV10's in the fates. Those and the uptakes are a freshly dosed layer's, before any co-reactant. A star marks what is bound to the surface, and ·H a molecule or ligand that has taken up a hydrogen.", "rates": {"about": "Rates are by transition-state theory, from each named method's energies on r²SCAN+rVV10's structures, with a value for each temperature. The spread is the range of the methods' logarithms. rev-vdW-DF2 and optB88-vdW are close kin, so their agreement shows little. Gases are ideal, with their translation, rigid rotation, symmetry number and spin. Calculated vibrations are r²SCAN+rVV10's harmonic ones, of the whole molecule and of the surface's light atoms that it engages. A small imaginary one counts as real, and any under 50 cm⁻¹ is raised to that. Estimated vibrations come from a rule of ours, which turns a gas's rigid motions into soft vibrations and is fitted to calculated ones, so their prefactors are only typical ones. On 919 calculated states, most of them outside that fit, it misses the free energy's thermal part by 12% on average (about 13-fold in a rate at 280 °C), and by far more with bulky ligands, so it's shifted to match a like calculated state where there is one. For a bulky precursor that is bonded or reacting on an insulator's layer, that shift instead comes from fits of ours to how tightly its structure is held, made on about 4,000 calculated states. With each face left out in turn, they miss those states' thermal part by 5% on average (about threefold in a rate at 250 °C). They're less sure in the most crowded states, and at a top that is no saddle. On a conductor's layer the same fits are used, and are less sure, since they were made on insulators. They're corrected there by half of their mean miss on the clean face, for that precursor or else for others. Every site is taken to cover 0.2 nm², to match the calculated one, to ignore its neighbours and to trap each molecule that strikes it while it's empty. Desorption follows from that by detailed balance. “At once” marks a constant over kT/h, about 10¹³ s⁻¹, where this theory fails and no spread is given. A reaction's rate is how fast an unreacted site is converted for good, if that were its only reaction. A product can fall back until its by-product leaves, or until a further step uses it up, which is assumed to take a second. Only the time that a site spends unreacted is counted, so a rate can exceed that step's. A layer's group that leaves as a molecule counts as lost only once it's in the gas. An H atom that splits off an arriving molecule on a metal is assumed not to return. The rate includes the wait for a molecule, so it can't exceed the collisions, and methods that all reach that limit may still differ on the barrier. Tunnelling, other conformers and a weakly bound molecule's free gliding are left out, so the spread isn't the whole error. These are single steps on an ideal face, and not rates of growth.", "celsius": [150, 250, 350], "pressures_Pa": {"precursor": 10, "inhibitor": 100, "co-reactant": 100}}, "surfaces": {"Mo(110)": {"is": "bare Mo(110)", "work_function_eV": {"r²SCAN+rVV10": 4.74}}, "SiO₂": {"is": "amorphous SiO₂ with 4.1 OH per nm²", "note": "This is one patch of 1.5 nm² of one glass, whose sites differ from each other and from other patches'. It has strained small rings, and hollows about 5 Å deep.", "slab's_band_edges_from_the_vacuum_eV": {"r²SCAN+rVV10": {"highest_filled": -8.15, "lowest_empty": -1.93}, "HSE06-D3(BJ)": {"highest_filled": -9.09, "lowest_empty": -1.75}}}}, "precursor_on_the_clean_surfaces": {"Mo(110)": {"cell": "1.12 nm², 64 atoms before the gas, 3×3 k-points and 510 eV", "doubts": ["Some of these results are doubtful; see the notes after them."], "whole_molecule": {"held_by": "4 bonds between its Mo and the face's Mo, 7 bonds between its C and the face's Mo and 2 bonds between its H and the face's Mo", "shortest_distances_Å": {"its Mo to the face's Mo": 2.64, "its C to the face's Mo": 2.18, "its H to the face's Mo": 1.93}, "its_most_stretched_bond": "Mo–C, by 85%", "bader_charge_of_the_bound_molecule_e": -1.65, "binding_energy_eV": {"r²SCAN+rVV10": -3.6, "rev-vdW-DF2": -3.22, "optB88-vdW": -3.04, "spread": "0.56 eV (16%)"}, "vibrations": "calculated", "desorption": {"log10_prefactor_per_second_at_250_C": 18.3, "log10_rate_constant_per_second": {"r²SCAN+rVV10": [-25.8, -17.3, -11.6], "rev-vdW-DF2": [-21.2, -13.6, -8.5], "optB88-vdW": [-19.2, -12.0, -7.1], "spread": [6.6, 5.3, 4.5]}}}, "fastest_reaction_by_r²SCAN+rVV10_at_250_C": {"equation": "MoCp₂H₂ → MoH(C₅H₅)₂* + H*", "doubts": ["Some of these results are doubtful; see the notes after them."], "sort": "scission of its Mo–H bond", "lengths_at_its_top_Å": {"Mo–H, parting": 1.85}, "bader_charge_of_the_gas's_atoms_at_its_end_e": -1.76, "reaction_energy_eV": {"r²SCAN+rVV10": -4.38, "rev-vdW-DF2": -3.92, "optB88-vdW": -3.73, "spread": "0.65 eV (15%)"}, "vibrations": "calculated", "log10_prefactor_per_second_at_250_C": 12.9, "notes_on_the_results": {"doubts": ["Another proposed path, which might be lower, came to nothing in DFT.", "Its saddle is very loose, or another motion's."]}}, "other_reactions": [{"equation": "MoCp₂H₂ → C₁₀H₁₁Mo* + H*, by C–H scission", "r²SCAN+rVV10": {"reaction_energy_eV": -3.77}}], "notes_on_the_results": {"doubts": ["The bound molecule has a bond far longer than in the gas (Mo–C, by 85%), so it's only loosely called whole. Its binding, and the barriers that count from it, are those of a molecule that has already opened or partly come apart."]}}, "SiO₂": {"cell": "1.45 nm², 101 atoms before the gas, 1×1 k-points and 540 eV", "whole_molecule": {"held_by": "3 dihydrogen bonds between its H and the face's H", "shortest_distances_Å": {"its H to the face's H": 1.71}, "bader_charge_of_the_bound_molecule_e": 0.11, "binding_energy_eV": {"r²SCAN+rVV10": -1.25, "rev-vdW-DF2": -1.16, "optB88-vdW": -1.42, "HSE06-D3(BJ)": -1.36, "ωB97M-V": -1.31, "spread": "0.26 eV (21%)"}, "vibrations": "calculated", "desorption": {"log10_prefactor_per_second_at_250_C": 17.3, "log10_rate_constant_per_second": {"r²SCAN+rVV10": [3.9, 6.5, 8.2], "rev-vdW-DF2": [5.0, 7.4, 9.0], "optB88-vdW": [1.9, 4.9, 6.9], "HSE06-D3(BJ)": [2.5, 5.4, 7.3], "ωB97M-V": [3.2, 5.9, 7.7], "spread": [3.1, 2.5, 2.1]}}}, "fastest_reaction_by_r²SCAN+rVV10_at_250_C": {"equation": "O–H* + MoCp₂H₂ → O–MoH(C₅H₅)₂* + H₂", "doubts": ["Some of these results are doubtful; see the notes after them."], "sort": "exchange of its H with the face's O–H", "lengths_at_its_top_Å": {"O–H, parting": 2.14, "Mo–H, parting": 2.48, "H–H, forming": 0.76, "Mo–O, forming": 2.92}, "reaction_energy_with_the_by_product_in_the_gas_eV": {"r²SCAN+rVV10": -0.87, "rev-vdW-DF2": -0.86, "optB88-vdW": -1.23, "HSE06-D3(BJ)": -0.81, "ωB97M-V": -0.92, "spread": "0.42 eV (48%)"}, "desorption_barrier_of_the_by_product_eV": {"r²SCAN+rVV10": 0.06, "rev-vdW-DF2": 0.06, "optB88-vdW": 0.08, "HSE06-D3(BJ)": 0.08, "ωB97M-V": 0.08, "spread": "0.02 eV"}, "vibrations": "calculated", "log10_prefactor_per_second_at_250_C": 13.0, "notes_on_the_results": {"doubts": ["Bonds changed as its surface was relaxed, so that may differ from its description."]}}, "other_reactions": [{"equation": "O–H* + MoCp₂H₂ → O–MoH₂(C₅H₅)* + CpH", "r²SCAN+rVV10": {"reaction_energy_with_the_by_product_in_the_gas_eV": 1.22}}]}}, "inhibitor_on_the_clean_surfaces": {"Mo(110)": {"cell": "1.12 nm², 64 atoms before the gas, 3×3 k-points and 510 eV", "doubts": ["Some of these results are doubtful; see the notes after them."], "whole_molecule": {"held_by": "2 bonds between its N and the face's Mo, 2 bonds between its Si and the face's Mo and 2 bonds between its C and the face's Mo", "shortest_distances_Å": {"its N to the face's Mo": 2.25, "its Si to the face's Mo": 2.76, "its C to the face's Mo": 2.63}, "its_most_stretched_bond": "Si–N, by 16%", "bader_charge_of_the_bound_molecule_e": -0.75, "binding_energy_eV": {"r²SCAN+rVV10": -1.84, "rev-vdW-DF2": -1.55, "optB88-vdW": -1.46, "spread": "0.38 eV (21%)"}, "vibrations": "calculated", "desorption": {"log10_prefactor_per_second_at_250_C": 21.4, "log10_rate_constant_per_second": {"r²SCAN+rVV10": [-0.8, 3.5, 6.3], "rev-vdW-DF2": [2.6, 6.2, 8.7], "optB88-vdW": [3.7, 7.1, 9.4], "spread": [4.5, 3.6, 3.1]}}}, "fastest_reaction_by_r²SCAN+rVV10_at_250_C": {"equation": "SiMe₂(NMe₂)₂ → C₆H₁₇N₂Si* + H*, by C–H scission", "doubts": ["Some of these results are doubtful; see the notes after them."], "sort": "scission of one of its C–H bonds", "lengths_at_its_top_Å": {"C–H, parting": 1.44}, "bader_charge_of_the_gas's_atoms_at_its_end_e": -1.15, "reaction_energy_eV": {"r²SCAN+rVV10": -2.79, "rev-vdW-DF2": -2.43, "optB88-vdW": -2.37, "spread": "0.42 eV (15%)"}, "vibrations": "calculated and estimated", "log10_prefactor_per_second_at_250_C": 13.2, "notes_on_the_results": {"doubts": ["Its reaction energy is that of a lower form of the product, to which no way was calculated."]}}, "other_reactions": [{"equation": "SiMe₂(NMe₂)₂ → SiMe₂(NMe₂)* + NMe₂*", "doubts": ["Some of these results are doubtful; see the notes after them."], "r²SCAN+rVV10": {"reaction_energy_eV": -2.49}, "notes_on_the_results": {"doubts": ["On its path the molecule comes near its periodic image, so the values include that contact."]}}], "notes_on_the_results": {"doubts": ["The bound molecule comes within 3.0 Å of its periodic image, so its energy includes that contact."]}}, "SiO₂": {"cell": "1.45 nm², 101 atoms before the gas, 1×1 k-points and 540 eV", "whole_molecule": {"held_by": "2 hydrogen bonds between its N and the face's H", "shortest_distances_Å": {"its N to the face's H": 1.6}, "bader_charge_of_the_bound_molecule_e": 0.17, "binding_energy_eV": {"r²SCAN+rVV10": -1.3, "rev-vdW-DF2": -1.23, "optB88-vdW": -1.45, "HSE06-D3(BJ)": -1.28, "ωB97M-V": -1.21, "spread": "0.24 eV (18%)"}, "vibrations": "calculated", "desorption": {"log10_prefactor_per_second_at_250_C": 20.2, "log10_rate_constant_per_second": {"r²SCAN+rVV10": [5.7, 8.5, 10.3], "rev-vdW-DF2": [6.5, 9.1, 10.9], "optB88-vdW": [3.9, 7.0, 9.1], "HSE06-D3(BJ)": [5.9, 8.6, 10.4], "ωB97M-V": [6.7, 9.3, 11.0], "spread": [2.8, 2.3, 1.9]}}}, "fastest_reaction_by_r²SCAN+rVV10_at_250_C": {"equation": "O–H* + SiMe₂(NMe₂)₂ → O–SiMe₂(NMe₂)* + HNMe₂", "sort": "exchange of its NMe₂ with the face's O–H", "lengths_at_its_top_Å": {"O–H, parting": 1.95, "H–N, forming": 1.02, "Si–O, forming": 2.2}, "desorption_barrier_of_the_by_product_eV": {"r²SCAN+rVV10": 0.41, "rev-vdW-DF2": 0.37, "optB88-vdW": 0.54, "HSE06-D3(BJ)": 0.41, "ωB97M-V": 0.45, "spread": "0.17 eV (41%)"}, "vibrations": "calculated", "log10_prefactor_per_second_at_250_C": 11.3}}}, "inhibitor_layers": {"Mo(110)": {"form": "a layer of SiC₆H₁₇N₂ from SiMe₂(NMe₂)₂, held by C–Mo and N–Mo bonds (SiMe₂(NMe₂)₂ → SiC₆H₁₇N₂* + ½ H₂)", "doubts": ["Some of these results are doubtful; see the notes after them."], "molecules_in_the_cell": 3, "molecules_per_nm2": 2.0, "height_Å": 5.6, "bonds_to_the_face": {"C–Mo": {"for_each_molecule": 2.3, "mean_Å": 2.39}, "N–Mo": {"for_each_molecule": 1.7, "mean_Å": 2.5}}, "share_of_the_face_hidden_from_above": 0.94, "widest_opening_from_above_Å": 1.3, "widest_opening_with_one_missing_Å": 5.2, "energy_of_adding_the_first_eV": {"r²SCAN+rVV10": -2.08, "rev-vdW-DF2": -1.85, "optB88-vdW": -1.8, "spread": "0.28 eV (13%)"}, "loss_by_heat": {"equation": "C₆H₁₇N₂Si* → CH₂* + C₅H₁₅N₂Si*", "doubts": ["Only the scission of one of each molecule's Si–C bonds was searched. Its other bonds may part far sooner.", "Some of these results are doubtful; see the notes after them."], "reaction_energy_eV": {"r²SCAN+rVV10": -0.36, "rev-vdW-DF2": -0.3, "optB88-vdW": -0.18, "spread": "0.18 eV (50%)"}, "vibrations": "calculated and estimated", "log10_rate_of_crossing_its_top_per_molecule_per_second": {"r²SCAN+rVV10": [10.2, 10.7, 11.1], "rev-vdW-DF2": [10.7, 11.1, 11.4], "optB88-vdW": [9.7, 10.3, 10.7], "spread": [1.0, 0.8, 0.7]}, "notes_on_the_results": {"doubts": ["By r²SCAN+rVV10 at 250 °C its product mostly falls back, so its rate of crossing is an upper limit on its decomposing by this path.", "In C₆H₁₇N₂Si* → CH₂* + C₅H₁₅N₂Si* nothing was followed to the gas. Its products lie where the path ended, which may be far above their lowest places. So the molecule may decompose nearly as fast as it crosses that top."]}}, "notes_on_the_results": {"doubts": ["The program warned of the cell with 4 molecules (density in vacuum)."]}}, "SiO₂": {"form": "a layer of SiC₄H₁₂N from SiMe₂(NMe₂)₂, held by Si–O bonds, in place of some of the face's H (SiMe₂(NMe₂)₂ + H* → SiC₄H₁₂N* + C₂H₇N)", "molecules_in_the_cell": 3, "molecules_per_nm2": 2.1, "height_Å": 3.8, "bonds_to_the_face": {"Si–O": {"for_each_molecule": 1.0, "mean_Å": 1.68}}, "share_of_the_face_hidden_from_above": 0.74, "widest_opening_from_above_Å": 4.0, "widest_opening_with_one_missing_Å": 6.1, "face's_protons_left_in_the_cell": {"O–H": 3}, "energy_of_adding_the_first_eV": {"r²SCAN+rVV10": -1.47, "rev-vdW-DF2": -1.4, "optB88-vdW": -1.56, "HSE06-D3(BJ)": -1.49, "ωB97M-V": -1.41, "spread": "0.16 eV (11%)"}, "loss_by_heat": {"equation": "C₄H₁₂NOSi* + H* → C₄H₁₃NOSi", "doubts": ["Some of these results are doubtful; see the notes after them."], "reaction_energy_with_the_by_product_in_the_gas_eV": {"r²SCAN+rVV10": 2.52, "rev-vdW-DF2": 2.26, "optB88-vdW": 2.59, "HSE06-D3(BJ)": 2.54, "ωB97M-V": 2.56, "spread": "0.33 eV (13%)"}, "vibrations": "calculated", "log10_rate_per_molecule_per_second": {"r²SCAN+rVV10": [-11.2, -6.6, -3.4], "rev-vdW-DF2": [-9.2, -4.9, -2.0], "optB88-vdW": [-10.5, -5.7, -2.6], "HSE06-D3(BJ)": [-10.9, -6.3, -3.2], "ωB97M-V": [-10.9, -6.3, -3.2], "spread": [2.0, 1.7, 1.4]}, "notes_on_the_results": {"doubts": ["Another proposed path, which might be lower, came to nothing in DFT.", "A path with a saddle 0.22 eV lower was passed over, for its poorer product or its other stages.", "The layer is crowded, in that its weakest molecule gains 0.5 eV less than a lone one in r²SCAN+rVV10. Any one molecule's loss can relieve that, so a fast loss may only thin the layer."]}}, "loss_by_H₂": {"equation": "C₄H₁₂NSi* + H₂ → C₄H₁₃NSi + H*", "doubts": ["Some of these results are doubtful; see the notes after them."], "reaction_energy_with_the_by_product_in_the_gas_eV": {"r²SCAN+rVV10": 1.38, "rev-vdW-DF2": 1.21, "optB88-vdW": 1.52, "HSE06-D3(BJ)": 1.34, "ωB97M-V": 1.49, "spread": "0.31 eV (22%)"}, "vibrations": "calculated", "log10_rate_per_molecule_per_second": {"r²SCAN+rVV10": [-27.7, -21.8, -17.7], "rev-vdW-DF2": [-26.4, -20.7, -16.8], "optB88-vdW": [-27.9, -21.9, -17.8], "HSE06-D3(BJ)": [-27.3, -21.4, -17.4], "ωB97M-V": [-30.0, -23.6, -19.2], "spread": [3.6, 2.9, 2.4]}, "notes_on_the_results": {"doubts": ["The layer is crowded, in that its weakest molecule gains 0.5 eV less than a lone one in r²SCAN+rVV10. Any one molecule's loss can relieve that, so a fast loss may only thin the layer."]}}}}, "precursor_on_a_full_layer": {"Mo(110)": {"note": "These take the layer as given, though r²SCAN+rVV10 doesn't show it to stay at 150 or 250 or 350 °C.", "cell": "1.54 nm², with 166 atoms in the slab and its layer, 2×2 k-points and a cutoff of 510 eV", "whole_molecule": {"held_by": "no bond or hydrogen bond, going by distances", "shortest_distances_Å": {"its Mo to an inhibitor's H": 3.35}, "height_of_its_Mo_above_the_undisturbed_layer's_highest_heavy_atom_Å": 1.7, "bader_charge_of_the_bound_molecule_e": 0.01, "binding_energy_eV": {"r²SCAN+rVV10": -0.72, "rev-vdW-DF2": -0.62, "optB88-vdW": -0.84, "spread": "0.22 eV (31%)"}, "vibrations": "estimated", "desorption": {"log10_prefactor_per_second_at_250_C": 17.0, "log10_rate_constant_per_second": {"r²SCAN+rVV10": [9.8, 11.2, 12.1], "rev-vdW-DF2": [10.9, 12.1, 12.9], "optB88-vdW": [8.3, 10.0, 11.1], "spread": [2.6, 2.1, 1.8]}}}, "other_reactions": [{"doubts": ["Some of these results are doubtful; see the notes after them."], "r²SCAN+rVV10": {"reaction_energy_eV": -1.47}, "notes_on_the_results": {"doubts": ["Its top is a constrained structure, and no saddle.", "Its top is a structure with the whole precursor held where its way in between the inhibitors was hardest in the learned potential. That top, and so the barrier, are those of getting in between the inhibitors, and not of the change in bonds.", "The search moved inhibitors by up to 5.0 Å across the face, and the energies include that. No barrier to those moves was calculated, so the layer may block more than this shows.", "Other bonds changed too, or an inhibitor was pushed up, and the energies include that."]}}]}, "SiO₂": {"cell": "1.45 nm², with 152 atoms in the slab and its layer, 1×1 k-points and a cutoff of 540 eV", "not_searched": ["The clean face's reaction O–H* + MoCp₂H₂ → O–MoH₂(C₅H₅)* + CpH wasn't searched here."], "whole_molecule": {"held_by": "no bond or hydrogen bond, going by distances", "shortest_distances_Å": {"its C to an inhibitor's H": 2.49}, "height_of_its_Mo_above_the_undisturbed_layer's_highest_heavy_atom_Å": 1.0, "bader_charge_of_the_bound_molecule_e": 0.0, "binding_energy_eV": {"r²SCAN+rVV10": -0.79, "rev-vdW-DF2": -0.77, "optB88-vdW": -1.09, "HSE06-D3(BJ)": -0.88, "ωB97M-V": -0.9, "spread": "0.32 eV (41%)"}, "vibrations": "estimated", "desorption": {"log10_prefactor_per_second_at_250_C": 17.0, "log10_rate_constant_per_second": {"r²SCAN+rVV10": [8.9, 10.5, 11.5], "rev-vdW-DF2": [9.2, 10.8, 11.7], "optB88-vdW": [5.4, 7.6, 9.1], "HSE06-D3(BJ)": [7.9, 9.7, 10.8], "ωB97M-V": [7.6, 9.4, 10.6], "spread": [3.8, 3.2, 2.6]}}}}}, "precursor_on_a_layer_with_one_molecule_missing": {"Mo(110)": {"note": "These take the layer as given, though r²SCAN+rVV10 doesn't show it to stay at 150 or 250 or 350 °C.", "cell": "1.54 nm², with 140 atoms in the slab and its layer, 2×2 k-points and a cutoff of 510 eV", "not_searched": ["No further reaction was searched, since in the learned potential the precursor reacts freely with the face itself."], "whole_molecule": {"held_by": "bonding of its Mo to the face's Mo, bonding of its H to the face's Mo and bonding of its C to the face's Mo", "shortest_distances_Å": {"its H to the face's Mo": 1.87, "its Mo to the face's Mo": 2.66}, "height_of_its_Mo_above_the_undisturbed_layer's_highest_heavy_atom_Å": -2.5, "bader_charge_of_the_bound_molecule_e": -1.23, "binding_energy_eV": {"r²SCAN+rVV10": -2.19, "rev-vdW-DF2": -1.92, "optB88-vdW": -2.04, "spread": "0.27 eV (12%)"}, "vibrations": "estimated", "desorption": {"log10_prefactor_per_second_at_250_C": 17.1, "log10_rate_constant_per_second": {"r²SCAN+rVV10": [-10.0, -4.8, -1.3], "rev-vdW-DF2": [-6.7, -2.1, 0.9], "optB88-vdW": [-8.2, -3.3, -0.1], "spread": [3.3, 2.7, 2.2]}}}, "fastest_reaction_by_r²SCAN+rVV10_at_250_C": {"equation": "MoCp₂H₂ → MoH(C₅H₅)₂* + H*", "sort": "scission of its Mo–H bond", "lengths_at_its_top_Å": {"Mo–H, parting": 1.81}, "reaction_energy_eV": {"r²SCAN+rVV10": -2.75, "rev-vdW-DF2": -2.41, "optB88-vdW": -2.45, "spread": "0.34 eV (12%)"}, "vibrations": "estimated", "log10_prefactor_per_second_at_250_C": 10.9}}, "SiO₂": {"cell": "1.45 nm², with 135 atoms in the slab and its layer, 1×1 k-points and a cutoff of 540 eV", "not_searched": ["The clean face's reaction O–H* + MoCp₂H₂ → O–MoH₂(C₅H₅)* + CpH wasn't searched here."], "whole_molecule": {"held_by": "no bond or hydrogen bond, going by distances", "shortest_distances_Å": {"its H to the face's O": 2.3}, "height_of_its_Mo_above_the_undisturbed_layer's_highest_heavy_atom_Å": 0.0, "bader_charge_of_the_bound_molecule_e": 0.0, "binding_energy_eV": {"r²SCAN+rVV10": -0.74, "rev-vdW-DF2": -0.68, "optB88-vdW": -1.02, "HSE06-D3(BJ)": -0.87, "ωB97M-V": -0.88, "spread": "0.34 eV (46%)"}, "vibrations": "estimated", "desorption": {"log10_prefactor_per_second_at_250_C": 17.0, "log10_rate_constant_per_second": {"r²SCAN+rVV10": [9.5, 11.0, 11.9], "rev-vdW-DF2": [10.2, 11.6, 12.4], "optB88-vdW": [6.2, 8.3, 9.7], "HSE06-D3(BJ)": [7.9, 9.7, 10.9], "ωB97M-V": [7.9, 9.7, 10.8], "spread": [4.0, 3.3, 2.7]}}}, "fastest_reaction_by_r²SCAN+rVV10_at_250_C": {"equation": "O–H* + MoCp₂H₂ → O–MoH(C₅H₅)₂* + H₂", "doubts": ["Some of these results are doubtful; see the notes after them."], "sort": "exchange of its H with the face's O–H", "lengths_at_its_top_Å": {"O–H, parting": 0.98, "Mo–H, parting": 1.72, "H–H, forming": 1.68, "Mo–O, forming": 2.3}, "reaction_energy_with_the_by_product_in_the_gas_eV": {"r²SCAN+rVV10": -0.12, "rev-vdW-DF2": -0.08, "optB88-vdW": -0.48, "HSE06-D3(BJ)": -0.09, "ωB97M-V": -0.27, "spread": "0.40 eV (333%)"}, "desorption_barrier_of_the_by_product_eV": {"r²SCAN+rVV10": 0.08, "rev-vdW-DF2": 0.09, "optB88-vdW": 0.13, "HSE06-D3(BJ)": 0.1, "ωB97M-V": 0.09, "spread": "0.05 eV"}, "vibrations": "estimated", "log10_prefactor_per_second_at_250_C": 12.4, "notes_on_the_results": {"doubts": ["The search met a form of the layer that lies 0.30 eV below the one that it was given, and its energies count from that.", "Other bonds changed too, or an inhibitor was pushed up, and the energies include that."]}}, "other_reactions": [{"equation": "O–[C₄H₁₂NSi]* + MoCp₂H₂ → O–MoH(C₅H₅)₂* + [C₄H₁₂NSi]H, where the inhibitor's group is in square brackets", "doubts": ["Some of these results are doubtful; see the notes after them."], "r²SCAN+rVV10": {"reaction_energy_with_the_by_product_in_the_gas_eV": 1.41}, "notes_on_the_results": {"doubts": ["Its saddle wasn't followed down to the reactants and the products.", "The search met a form of the layer that lies 0.30 eV below the one that it was given, and its energies count from that."]}}], "notes_on_the_results": {"doubts": ["The search met a form of the layer that lies 0.30 eV below the one that it was given, and its energies count from that."]}}}, "comparison": {"about": "These are calculated steps on ideal slabs, and no forecast of whether or where a film grows, even where the methods agree. A rule that we built on such steps called 22 of 50 published cases of selective deposition rightly (44%), where always saying “no selectivity” gets 25. What follows comes from the same states as the rates above. The precursor's uptake is how often an empty site gains it for at least a second. Where the bound molecule stays that long, every collision is assumed to count, less any that a calculated saddle before that state turns back. Otherwise it's the collisions times the chance of its likeliest reaction that leaves its central atom there. It has a range where a product can fall back or carry that atom off, or where the whole molecule, if it ignored its neighbours, would fill most sites but leaves within a second, as the further step that uses that state up takes a second or no time. Where r²SCAN+rVV10 has a by-product leave within that second, its calculated exit is the further step, and gives no range. By our own criterion the inhibitor stays where a lone molecule takes the layer's form within 100 s at 100 Pa, and then can't return to the gas within a second. A form that loses an H to a metal, or an acidic one to a bare metallic nitride's N or a metal's adsorbed O (whose hop to the metal is assumed), stays instead unless it's over 0.2 eV uphill in free energy, with that H adsorbed or gone as H₂ at 0.1 Pa, and always where we lack the H's energy. The layer is then taken to be complete, unless heat removes one of its molecules, or takes one over the top of a scission on a metal (other than a β hydrogen's), within a second, which may only thin it, and the precursor then has no rate. Nor has it where a form that wouldn't last crosses such a top, or loses one of two fragments other than H, sooner than it returns to the gas. Otherwise, where no form stays the surface is taken to be clean, though a few molecules may still break there, and where only another form does, whose layer wasn't calculated, the precursor has no rate. A layer is full by our own cut-off on what a further molecule gains, and a missing molecule's site is as it was before the inhibitor came. Further bonds, cross-links and reactions of a molecule's leftover ligands are left out, and only a few sorts of loss were searched. A form that has given off a by-product is assumed not to return, though on a hydroxylated oxide it might, by taking a neighbouring OH's proton.", "the_inhibitor's_fate": {"Mo(110)": {"note": "These leave out a possible way of decomposing, which wasn't searched.", "r²SCAN+rVV10": ["thins or decomposes", "thins or decomposes", "thins or decomposes"], "rev-vdW-DF2": ["thins or decomposes", "thins or decomposes", "thins or decomposes"], "optB88-vdW": ["thins or decomposes", "thins or decomposes", "thins or decomposes"]}, "SiO₂": {"r²SCAN+rVV10": ["stays", "stays", "stays"], "rev-vdW-DF2": ["stays", "stays", "stays"], "optB88-vdW": ["stays", "stays", "stays"], "HSE06-D3(BJ)": ["stays", "stays", "stays"], "ωB97M-V": ["stays", "stays", "stays"]}}, "log10_of_the_precursor's_uptake_on_Mo(110)_over_that_on_SiO₂": {"without the inhibitor": {"r²SCAN+rVV10": ["0.0 to 7.5", 6.9, 6.5], "rev-vdW-DF2": ["4.5 to 7.5", 6.9, 6.5], "optB88-vdW": ["0.0 to 2.9", 3.2, 3.4], "spread": [4.6, 3.7, 3.1]}}, "at_250_C": {"the inhibitor": "By r²SCAN+rVV10, on Mo(110) the inhibitor thins or decomposes, and on SiO₂ it stays. On Mo(110) heat breaks up a better-held molecule of the layer in very roughly 10^-11 s (C₆H₁₇N₂Si* → CH₂* + C₅H₁₅N₂Si*, -0.4 eV), though its fragments may rejoin. What that leaves can differ from the calculated gap. On SiO₂ one more molecule would still lower the free energy, by up to 0.5 eV, so a real layer may be denser, and may block better. On SiO₂ each of its molecules keeps a reactive group on its Si, whose further reactions are left out.", "without the inhibitor": "By r²SCAN+rVV10, on Mo(110) the precursor binds by 3.6 eV and stays, and is assumed to be taken up at every collision, which is an upper limit, as any barrier on its way in is left out. On Mo(110) its bound state already has a bond far longer than in the gas, and so is partly reacted. On SiO₂ the precursor is taken up by reacting (O–H* + MoCp₂H₂ → O–MoH(C₅H₅)₂* + H₂), at about 10^-3 s⁻¹. Its calculated uptake is at least tenfold faster on Mo(110) by all 3 methods. It's over 1 s⁻¹ on both by optB88-vdW."}}, "run_times": {"about": "Measured hours of all the calculations that this pair draws on, most of which other records share. A card is a GPU.", "programs": ["dft", "dft", "PET-MAD-S 1.6.0", "simple-dftd3 1.7"], "r²SCAN+rVV10": {"core_hours": 1849.69, "card_hours": 1.32}, "rev-vdW-DF2": {"core_hours": 213.42}, "optB88-vdW": {"core_hours": 194.29}, "HSE06-D3(BJ)": {"core_hours": 25.54, "card_hours": 0.13}, "ωB97M-V": {"core_hours": 112.95, "card_hours": 0.28}, "searches, and other runs": {"core_hours": 674.21, "card_hours": 0.28}}}